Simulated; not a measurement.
{"material": "amorphous As₄₇Ge₁₃Se₄₀", "nominal_atomic_percent": {"As": 47.0, "Ge": 13.0, "Se": 40.0}, "how_its_cells_were_made": "A learned potential (a NEP) cooled 6 melts of about 100 atoms (starting temperature 1200 K) at 0.7 K/ps, under 0.3 GPa, and another, PET-MAD, annealed them. VASP, in r²SCAN+rVV10 without spin, then relaxed each glass's atoms and volume at 0 K. The melts were cooled under a load, which was chosen to bring six trial glasses near their measured densities. So fast a quench leaves more disorder than a real glass has, and the composition may really crystallise or unmix.", "cell": "Number 6 of 6. One cell's values scatter about the glass's.", "atoms_in_the_cell": {"As": 48, "Ge": 13, "Se": 41}, "structure": {"method": "A learned potential's quench, last relaxed in r²SCAN+rVV10 by our DFT code.", "cubic_cell_side_angstrom": 14.13, "positions_angstrom": {"As": [[4.66, 13.39, 5.64], [4.56, 6.01, 2.4], [0.18, 8.58, 2.59], [13.8, 5.51, 3.59], [10.93, 9.0, 2.32], [7.89, 0.17, 8.43], [11.85, 6.68, 4.94], [12.56, 0.66, 7.74], [7.78, 9.35, 8.22], [1.11, 8.7, 9.65], [6.63, 4.56, 2.16], [1.75, 13.01, 13.09], [10.94, 4.49, 5.6], [11.55, 12.87, 8.98], [5.47, 8.27, 1.73], [3.63, 10.72, 11.11], [13.86, 6.2, 7.26], [13.45, 4.65, 12.92], [4.76, 9.38, 3.85], [13.12, 9.62, 8.78], [7.01, 10.2, 4.61], [7.64, 3.72, 8.83], [4.17, 12.83, 12.32], [2.98, 11.61, 8.86], [3.19, 6.02, 8.22], [12.49, 4.2, 7.54], [0.61, 12.18, 9.37], [9.75, 0.07, 10.06], [1.22, 5.16, 5.43], [0.52, 13.86, 11.15], [1.49, 10.63, 12.39], [9.95, 11.47, 7.75], [3.96, 3.96, 9.3], [0.39, 2.46, 13.54], [5.91, 0.04, 3.62], [10.3, 8.11, 6.54], [4.56, 0.08, 10.3], [8.81, 13.16, 6.41], [11.77, 7.54, 8.43], [4.68, 7.56, 9.53], [4.24, 4.72, 11.69], [13.01, 12.03, 1.07], [0.04, 3.05, 6.06], [2.02, 1.05, 2.03], [10.52, 12.52, 13.09], [1.09, 6.23, 9.51], [10.57, 6.59, 2.81], [12.65, 3.36, 4.11]], "Ge": [[2.38, 1.21, 10.65], [5.91, 2.74, 5.74], [4.36, 1.89, 2.56], [13.84, 13.85, 4.26], [10.43, 4.79, 10.94], [7.81, 7.6, 1.53], [10.38, 2.24, 13.5], [6.62, 12.0, 6.31], [9.13, 13.32, 0.82], [0.52, 11.02, 2.52], [2.75, 9.84, 0.22], [10.53, 8.31, 10.45], [7.49, 12.09, 3.06]], "Se": [[9.07, 2.14, 7.68], [7.52, 1.56, 4.46], [4.9, 7.02, 4.58], [11.86, 0.38, 5.42], [5.42, 2.99, 0.74], [12.13, 10.0, 10.97], [4.77, 1.15, 7.11], [7.65, 5.65, 0.24], [1.76, 2.96, 9.17], [1.67, 1.12, 4.41], [8.98, 1.55, 1.12], [8.38, 7.0, 3.74], [9.87, 12.38, 2.91], [0.33, 11.65, 4.8], [8.91, 3.23, 11.88], [5.0, 9.25, 13.76], [12.63, 3.78, 10.81], [6.27, 11.23, 8.57], [8.2, 8.86, 10.52], [9.25, 9.23, 0.61], [12.72, 8.56, 0.77], [11.05, 10.31, 5.92], [6.08, 6.02, 10.73], [2.83, 11.51, 1.93], [2.68, 2.32, 12.76], [2.43, 9.51, 7.79], [10.66, 6.76, 12.26], [11.7, 3.94, 0.37], [9.45, 5.39, 8.84], [8.75, 12.51, 11.45], [2.54, 6.32, 11.98], [6.04, 1.68, 11.07], [11.73, 0.41, 12.73], [1.95, 7.8, 1.22], [6.95, 12.3, 0.73], [13.23, 0.08, 1.97], [0.65, 13.82, 7.61], [1.22, 3.28, 1.54], [6.66, 4.7, 6.78], [6.15, 7.73, 7.58], [4.22, 3.63, 4.26]]}}, "density": {"method": "The volume that VASP's r²SCAN+rVV10 gave after the learned potential's quench.", "known_error": "It was about 4% under the measured density in 32 chalcogenide glasses and films.", "g_per_cm3": 4.58}, "thermal_conductivity": {"method": "Calculated by the harmonic theory of Allen and Feldman, in r²SCAN+rVV10 without spin, by our plane-wave PAW DFT code. That relaxed the cell's atoms again at its volume, to 0.003 eV/Å, and found its force constants by perturbation theory, at 300 eV and Γ. They were interpolated to 4×4×4 wavevectors. The long-ranged forces of the Born charges are left out in this cell, where the filled and empty levels at that k-point, which may be a defect's, lie within 0.5 eV, and the levels there are smeared by 0.05 eV. A mode's diffusivity sums its couplings to the others by the heat flux, and we gave that sum's delta function a Gaussian's standard deviation of 0.41 meV, which is four spacings of the lower half of the modes. The modes have Bose–Einstein statistics, and the structure is frozen at every temperature. Anharmonicity, the long free paths of sound waves, any electrons' heat and a film's interfaces are left out.", "known_error": "It usually reads low, and it failed its check on changes. For about 35 chalcogenide glasses and films at room temperature, it gave a median of about 0.75 of the measured value, and 0.6 to 1.15 for eight in ten. Most bulk selenides read about 0.7, as did Ge₂Sb₂Te₅, the best-measured film, while one laboratory's films and two Te-rich glasses mostly read high. It followed the changes among bulk Ge–Ga–Se glasses, but among like tellurides it did worse than assuming none. Other temperatures are unchecked, and many such glasses soften or crystallise below 600 K.", "at_300_k_w_per_m_k": 0.161, "along_x_y_and_z_at_300_k_w_per_m_k": [0.159, 0.193, 0.131], "by_temperature_w_per_m_k": {"100 K": 0.144, "150 K": 0.153, "200 K": 0.158, "250 K": 0.16, "300 K": 0.161, "400 K": 0.162, "500 K": 0.163, "600 K": 0.163}}, "run_times": ["r²SCAN+rVV10 relaxation, perturbation theory and Allen–Feldman sums in our DFT code (102 atoms): 833 s on 16 vCPUs (AMD EPYC)."]}